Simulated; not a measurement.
{"formula": "BaAg(SeO3)2", "space_group": "C2/c", "property": "altermagnetism and spin splitting", "method": {"name": "r²SCAN", "program": "dft", "known_error": "Its classing of a given order agreed with a second analysis for all 137 antiferromagnets in our tests, so it is as sure as the calculated order and structure."}, "notes": ["In the calculated order, spins are opposed in half of the Ag–Ag pairs at 4.85 Å and in all at 5.42 Å. The real crystal's pattern can be another.", "The remaining notes are on the crystal's structure and ground state.", "r²SCAN can choose the wrong magnetic order, or give one to a crystal that really has none."], "caution": "The crystal's structure or ground state is in some doubt; see the notes after the results.", "structure": {"cell": {"a": 8.033, "b": 5.424, "c": 16.262, "beta": 90.53}, "sites": [["Ag", "4a", 0, 0, 0], ["Ba", "4e", 0, 0.03, 0.25], ["Se", "8f", 0.1253, 0.4959, 0.0993], ["O", "8f", 0.0113, 0.2366, 0.6041], ["O", "8f", 0.034, 0.2834, 0.4097], ["O", "8f", 0.1773, 0.4618, 0.1986]], "relaxed_in": "r²SCAN", "starting_structure": "a calculated one from the Open Quantum Materials Database"}, "values": {"is_altermagnet": false, "largest_spin_moment_within_a_sphere_μB": 0.43, "best_other_order_less_best_altermagnet_meV_per_magnetic_atom": -29}, "ground_state": {"method": "r²SCAN", "program": "dft", "energy_above_hull_meV_per_atom": 61, "magnetic_order": "antiferromagnetic"}, "notes_on_the_results": {"notes": ["It isn't an altermagnet, since a translation takes one spin's atoms to the other's, which makes the two spins' bands the same at every k-point. Of the orders that were searched, the best altermagnet lies 29 meV per Ag higher. That compares the best order of each sort on the structure and k-points of the search's rougher runs, and so leaves out what each gains by relaxing.", "The remaining notes are on the crystal's structure and ground state.", "Without a U, the gap in r²SCAN of a compound with moments on an open d shell can be several times too narrow."]}}